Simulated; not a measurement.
{"formula": "BaSr3S4", "space_group": "Cmmm", "property": "effective masses", "method": {"name": "r²SCAN+rVV10 without spin–orbit coupling or phonons, as the bare bands' conductivity masses, averaged over each edge's carriers at 300 K", "program": "The DFT code and BoltzTraP2 26.3.1", "known_error": "In our tests against HSE06 with spin–orbit coupling, r²SCAN's mean masses were 8% off for the electrons of 12 semiconductors and 13% off for the holes of nine, which were mostly too light."}, "notes": ["A carrier's mass is the harmonic mean over directions.", "The distance to the next band is the least at one k-point, among the states within 0.1 eV of the edge.", "Coordinates of k are in the reciprocal axes of the conventional cell.", "The remaining notes are on the crystal's structure and ground state.", "The gap in r²SCAN+rVV10 is typically 20 to 30% too narrow, by our tests."], "structure": {"cell": {"a": 8.655, "b": 12.23, "c": 4.321}, "sites": [["Ba", "2a", 0, 0, 0], ["Sr", "2b", 0.5, 0, 0], ["Sr", "4f", 0.25, 0.25, 0.5], ["S", "4h", 0.2598, 0, 0.5], ["S", "4i", 0, 0.2547, 0]], "relaxed_in": "r²SCAN+rVV10", "starting_structure": "a calculated one from the Alexandria database"}, "values": {"electron_mass_mₑ": 0.45, "electron_masses_by_direction_mₑ": {"along b": 0.45, "along c": 0.45, "along a": 0.46}, "electron_density_of_states_mass_mₑ": 0.81, "effective_density_of_conduction_states_at_300_K_per_cm3": 1.8e+19, "conduction_bottom_at": "zone-boundary point k = (0, 1, 0.5)", "distance_to_the_next_conduction_band_eV": 0.03, "hole_mass_mₑ": 0.93, "hole_masses_by_direction_mₑ": {"along c": 0.84, "along a": 0.9, "along b": 1.1}, "hole_density_of_states_mass_mₑ": 1.8, "effective_density_of_valence_states_at_300_K_per_cm3": 6.1e+19, "valence_top_at": "Γ", "distance_to_the_next_valence_band_eV": 0.0}, "ground_state": {"method": "r²SCAN+rVV10", "program": "dft", "energy_above_hull_meV_per_atom": 16, "magnetic_order": "none"}, "notes_on_the_results": {"notes": ["The conduction band comes within 0.02 eV of its bottom at Γ too."]}, "run_times": {"this_property": ["r²SCAN+rVV10 single point with band energies (8 atoms, 54 k-points, bands at 48 k-points): 10 s on 4 vCPUs (AMD EPYC).", "r²SCAN+rVV10 single point with band energies, 5 runs (8 atoms, 54 k-points): from 8 s (bands at 255 k-points) to 13 s (bands at 320 k-points) on 16 vCPUs (AMD EPYC), summing to 52 s.", "BoltzTraP2, band interpolation and Boltzmann transport (8 atoms, 7 bands, 764 irreducible k-points): 23 s on 4 vCPUs (AMD EPYC).", "Together these used 16 vCPU-minutes."]}}